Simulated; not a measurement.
{"formula": "Cs3Br2Cl", "space_group": "Immm", "property": "band gap", "method": {"name": "HSE06, without phonons or spin–orbit coupling, but for the values that name the coupling", "program": "dft"}, "notes": ["The change that spin–orbit coupling makes to the gap is from HSE06 made self-consistent with it."], "values": {"band_gap_eV": 5.63, "gap_type": "direct", "valence_top_at": "Γ", "conduction_bottom_at": "Γ", "least_direct_gap_eV": 5.63, "band_gap_with_spin_orbit_eV": 5.49, "least_direct_gap_with_spin_orbit_eV": 5.49}, "structure": {"cell": {"a": 5.032, "b": 7.132, "c": 15.111}, "sites": [["Cs", "2a", 0, 0, 0], ["Cs", "4i", 0, 0, 0.3413], ["Br", "4j", 0.5, 0, 0.1692], ["Cl", "2d", 0.5, 0, 0.5]], "relaxed_in": "r²SCAN+rVV10", "starting_structure": "a calculated one from the Alexandria database"}, "ground_state": {"method": "r²SCAN+rVV10", "program": "dft", "energy_above_hull_meV_per_atom": 44, "band_gap_eV": 4.92, "magnetic_order": "none"}, "notes_on_the_results": {"on_the_method": {"known_error": "In our tests on ten ionic halides to which it gave 4 to 6 eV, HSE06 was 1.1 to 2.6 eV narrower than the measured band gap."}}, "run_times": {"this_property": ["HSE06 single point with band energies, 2 runs (6 atoms, bands at 4 k-points): 16 s (32 k-points) and 26 s (16 k-points) on 16 vCPUs (Intel Xeon).", "r²SCAN+SOC single point with band energies (6 atoms, 24 k-points, with a search for the band edges over many further k-points): 6 s on 16 vCPUs (Intel Xeon).", "HSE06+SOC single point (6 atoms, 16 k-points): 25 s on 16 vCPUs (Intel Xeon).", "r²SCAN single point, 2 runs (6 atoms): 4 s (48 k-points) and 6 s (144 k-points) on 4 vCPUs (Intel Xeon).", "r²SCAN single point with band energies, 2 runs (6 atoms, 48 k-points): 7 s (bands at 11 k-points) and 11 s (bands at 42 k-points) on 4 vCPUs (Intel Xeon).", "Together these used 21 vCPU-minutes."]}}